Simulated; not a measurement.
{"formula": "Sc2Pt2In3Ge", "space_group": "Cm", "property": "Bader charges", "method": {"name": "r²SCAN, with Bader's analysis of the density", "program": "our DFT code", "known_error": "In our tests on over 100 crystals, our DFT code's and VASP's mean charges of an element differed by 0.01 e in the median, and by about 0.3 e at most, in perchlorates, where our DFT code's match a calculation with all the electrons."}, "notes": ["Sites are numbered by element in the order of the structure's list, and are given only where an element's atoms differ by 0.05 e or more.", "A Bader charge is not an oxidation state: in a salt it's usually smaller, and in an alloy it also counts how the atoms share the space.", "Our own script averages the atoms' charges, and gives any maximum of the density on a bond between two like atoms of a non-metal or metalloid to those atoms.", "Electrons between the atoms, as in an electride, count as an atom's unless the density has a maximum there.", "The values leave out spin–orbit coupling."], "values": {"mean_charges_e": {"Sc": 1.58, "Pt": -1.65, "In": 0.11, "Ge": -0.16}, "charges_of_unlike_sites_e": {"Pt1": -1.62, "Pt2": -1.69, "In1": 0.09, "In2": 0.09, "In3": 0.14}, "mean_basin_volumes_Å3": {"Sc": 12.4, "Pt": 25.4, "In": 21.3, "Ge": 18.0}}, "structure": {"cell": {"a": 10.158, "b": 4.31, "c": 7.192, "beta": 91.83}, "sites": [["Sc", "2a", 0, 0, 0], ["Sc", "2a", 0.1601, 0, 0.5395], ["Pt", "2a", 0.2774, 0, 0.9789], ["Pt", "2a", 0.8683, 0, 0.5213], ["In", "2a", 0.4363, 0, 0.2979], ["In", "2a", 0.4615, 0, 0.7118], ["In", "2a", 0.7094, 0, 0.2094], ["Ge", "2a", 0.7225, 0, 0.802]], "relaxed_in": "r²SCAN", "starting_structure": "a calculated one from the Open Quantum Materials Database"}, "ground_state": {"method": "r²SCAN", "program": "our DFT code", "energy_above_hull_meV_per_atom": 84, "magnetic_order": "none"}, "run_times": {"this_property": ["Our DFT code, r²SCAN single point with Bader charges (8 atoms, 576 k-points): 18 s on 16 vCPUs (AMD EPYC)."]}}